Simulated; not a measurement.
{"formula": "Ag(C2H6N2S)(CN)", "space_group": "P-1", "property": "band gap", "method": {"name": "HSE06, without phonons or spin–orbit coupling, but for the values that name the coupling", "program": "dft"}, "notes": ["Coordinates of k are in the reciprocal axes of the conventional cell."], "structure": {"cell": {"a": 3.979, "b": 9.26, "c": 9.59, "alpha": 115.69, "beta": 98.68, "gamma": 94.2}, "sites": [["Ag", "2i", 0.2078, 0.1416, 0.0207], ["C", "2i", 0.1232, 0.1192, 0.2231], ["C", "2i", 0.3102, 0.5852, 0.3804], ["C", "2i", 0.4184, 0.7202, 0.217], ["N", "2i", 0.0903, 0.1186, 0.3416], ["N", "2i", 0.2546, 0.6018, 0.2357], ["N", "2i", 0.3623, 0.1614, 0.6632], ["H", "2i", 0.1526, 0.473, 0.3578], ["H", "2i", 0.0964, 0.5115, 0.1385], ["H", "2i", 0.2401, 0.6876, 0.4776], ["H", "2i", 0.2428, 0.0701, 0.6786], ["H", "2i", 0.2993, 0.1577, 0.5541], ["H", "2i", 0.5798, 0.577, 0.4156], ["S", "2i", 0.3329, 0.7119, 0.0309]], "relaxed_in": "r²SCAN+rVV10", "starting_structure": "a measured one from the Crystallography Open Database"}, "values": {"band_gap_eV": 4.25, "gap_type": "indirect", "valence_top_at": "Γ", "conduction_bottom_at": "zone-boundary point k = (0, 0, 0.5)", "least_direct_gap_eV": 4.29, "least_direct_gap_at": "zone-boundary point k = (0, 0, 0.5)", "band_gap_with_spin_orbit_eV": 4.24}, "ground_state": {"method": "r²SCAN+rVV10", "program": "dft", "energy_above_hull_meV_per_atom": 170, "band_gap_eV": 3.39, "magnetic_order": "none"}, "notes_on_the_results": {"notes": ["The gap with spin–orbit coupling is HSE06's, less the 0.01 eV that the coupling takes from the gap in r²SCAN on this structure.", "The remaining notes are on the crystal's structure and ground state.", "Its volume ends 7% smaller than in the measured structure from which it began. The calculation leaves out thermal and zero-point expansion."], "on_the_method": {"known_error": "In our tests on crystals other than halides to which it gave 4 to 6 eV, HSE06 missed 14 measured band gaps by 0.4 eV on average, nearly always too narrow, and 28 edges of absorption by as much, either way."}}, "run_times": {"this_property": ["HSE06 single point with band energies (28 atoms, 20 k-points, bands at 6 k-points): 20 s on 16 vCPUs (AMD EPYC).", "r²SCAN single point, 2 runs (28 atoms): 7 s (40 k-points) and 16 s (160 k-points) on 16 vCPUs (AMD EPYC).", "r²SCAN single point with band energies, 2 runs (28 atoms, 40 k-points): 7 s (bands at 14 k-points) and 14 s (bands at 128 k-points) on 16 vCPUs (AMD EPYC).", "r²SCAN+SOC single point with band energies (28 atoms, 40 k-points, with a search for the band edges over many further k-points): 23 s on 16 vCPUs (AMD EPYC).", "Together these used 23 vCPU-minutes.", "Of these, the runs added for a study of the band edges with spin–orbit coupling (methods run: r²SCAN, r²SCAN+SOC) used 18 vCPU-minutes.", "A calculation may also rest on runs that weren't added for it."]}}